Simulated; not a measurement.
{"formula": "BaMgCu", "space_group": "P-62m", "property": "Bader charges", "method": {"name": "r²SCAN, with Bader's analysis of the density", "program": "our DFT code", "known_error": "In our tests on over 100 crystals, our DFT code's and VASP's mean charges of an element differed by 0.01 e in the median, and by about 0.3 e at most, in perchlorates, where our DFT code's match a calculation with all the electrons."}, "notes": ["Sites are numbered by element in the order of the structure's list, and are given only where an element's atoms differ by 0.05 e or more.", "A Bader charge is not an oxidation state: in a salt it's usually smaller, and in an alloy it also counts how the atoms share the space.", "Our own script averages the atoms' charges, and gives any maximum of the density on a bond between two like atoms of a non-metal or metalloid to those atoms.", "Electrons between the atoms, as in an electride, count as an atom's unless the density has a maximum there."], "values": {"mean_charges_e": {"Ba": 1.03, "Mg": 0.75, "Cu": -1.78}, "charges_of_unlike_sites_e": {"Cu1": -2.59, "Cu2": -1.37}, "mean_basin_volumes_Å3": {"Ba": 30.5, "Mg": 17.7, "Cu": 37.7}}, "structure": {"cell": {"a": 8.26, "c": 4.359}, "sites": [["Ba", "3f", 0.42, 0, 0], ["Mg", "3g", 0.7822, 0, 0.5], ["Cu", "1a", 0, 0, 0], ["Cu", "2d", "1/3", "2/3", 0.5]], "relaxed_in": "r²SCAN", "starting_structure": "a calculated one from the Alexandria database"}, "ground_state": {"method": "r²SCAN", "program": "our DFT code", "energy_above_hull_meV_per_atom": 96, "magnetic_order": "none"}, "run_times": {"this_property": ["Our DFT code, r²SCAN single point with Bader charges (9 atoms, 432 k-points): 69 s on 4 vCPUs (Intel Xeon)."]}}